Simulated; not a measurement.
{"formula": "Rb2KTlF4", "space_group": "P2/m", "property": "electric field gradients and quadrupole couplings", "method": {"name": "r²SCAN", "program": "dft", "known_error": "In our tests on 74 crystals, 83 quadrupole couplings of various elements lay typically 10% from the measured ones, and within 25% four times in five, though small ones can be far off."}, "notes": ["The gradients are for atoms at rest. Vzz is the tensor's principal value of largest size. A coupling is the size of eQVzz/h, for the isotope's tabulated quadrupole moment Q (Stone, IAEA, INDC(NDS)-0833, 2021). A site's number counts its element's sites in the structure's order.", "Spin–orbit coupling is left out, which can move the gradients at and beside Tl. In our tests it moved some heavy elements' by next to nothing, and Bi's in Bi₂Se₃ by over half.", "We haven't compared a gradient at Tl with measurement, so the known error doesn't cover it.", "The remaining notes are on the crystal's structure and ground state.", "Without spin–orbit coupling, the gap in r²SCAN of a halide of Tl or Pb is typically about 10% too narrow.", "With spin–orbit coupling a gap in r²SCAN is usually too narrow, so it needn't be nearer the real one than the gap without."], "structure": {"cell": {"a": 6.788, "b": 3.914, "c": 6.791, "beta": 109.27}, "sites": [["Rb", "1a", 0, 0, 0], ["Rb", "1f", 0, 0.5, 0.5], ["K", "1e", 0.5, 0.5, 0], ["Tl", "1g", 0.5, 0, 0.5], ["F", "2m", 0.2606, 0, 0.7592], ["F", "2n", 0.2554, 0.5, 0.2445]], "relaxed_in": "r²SCAN", "starting_structure": "a calculated one from the Alexandria database"}, "values": {"sites": {"Rb1": {"Vzz_1e21_V_per_m2": -1.9, "asymmetry": 0.38, "isotope": "87Rb", "quadrupole_coupling_size_MHz": 6.13, "highest_NQR_line_MHz": 3.14}, "Rb2": {"Vzz_1e21_V_per_m2": -1.62, "asymmetry": 0.36, "isotope": "87Rb", "quadrupole_coupling_size_MHz": 5.24, "highest_NQR_line_MHz": 2.67}, "K": {"Vzz_1e21_V_per_m2": 0.59, "asymmetry": 0.14, "Vzz_axis": "at 64° to its shortest bond (to F)", "isotope": "39K", "quadrupole_coupling_size_MHz": 0.855, "highest_NQR_line_MHz": 0.429}, "Tl": {"Vzz_1e21_V_per_m2": 2.24, "asymmetry": 0.73}, "F1": {"Vzz_1e21_V_per_m2": 0.68, "asymmetry": 0.02}, "F2": {"Vzz_1e21_V_per_m2": -0.6, "asymmetry": 0.0}}}, "ground_state": {"method": "r²SCAN", "program": "dft", "energy_above_hull_meV_per_atom": 17, "magnetic_order": "none"}, "run_times": {"this_property": ["r²SCAN single point with electric field gradients (8 atoms, 240 k-points): 9 s on 4 vCPUs (Intel Xeon)."]}}